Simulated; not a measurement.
{"formula": "C10H18N2O2", "space_group": "P-1", "property": "spin–orbit splittings at the band edges", "method": {"name": "r²SCAN with spin–orbit coupling", "program": "dft", "known_error": "In our tests on 11 semiconductors with no atom heavier than tellurium, r²SCAN's split-off energies were typically 5% under the measured ones (in Carrier and Wei, arXiv:cond-mat/0403409), while its gaps are usually too narrow, and its spin splittings have had only one test against measurement (Sakano et al., arXiv:1205.3005)."}, "notes": ["The bands, and so the gap, were made self-consistent with spin–orbit coupling, with no atom moved.", "The crystal has an inversion, which with time reversal keeps every level twofold, so no band's spins are split.", "Coordinates of k are in the reciprocal axes of the conventional cell.", "The remaining notes are on the crystal's structure and ground state.", "In a crystal of molecules, the gap in r²SCAN+rVV10 was typically 35 to 45% narrower than by G₀W₀ in our tests."], "values": {"r²SCAN_gap_without_the_coupling_eV": 4.59, "r²SCAN_gap_with_the_coupling_eV": 4.59, "valence_top_at": "near k = (0.25, −0.04, 0.04)", "conduction_bottom_at": "near k = (0.46, −0.17, 0.25)", "valence_spin_splitting_meV": 0, "valence_spin_splitting_coefficient_α_eV_Å": 0, "conduction_spin_splitting_meV": 0, "conduction_spin_splitting_coefficient_α_eV_Å": 0}, "structure": {"cell": {"a": 7.019, "b": 7.182, "c": 11.379, "alpha": 88.26, "beta": 73.13, "gamma": 83.1}, "sites": [["C", "2i", 0.0608, 0.2704, 0.1873], ["C", "2i", 0.0575, 0.9405, 0.3387], ["C", "2i", 0.0651, 0.6163, 0.5977], ["C", "2i", 0.1147, 0.729, 0.6967], ["C", "2i", 0.1299, 0.9286, 0.648], ["C", "2i", 0.1328, 0.8674, 0.1144], ["C", "2i", 0.2122, 0.9452, 0.2123], ["C", "2i", 0.2513, 0.1505, 0.1843], ["C", "2i", 0.3098, 0.6345, 0.7163], ["C", "2i", 0.4053, 0.8274, 0.2174], ["H", "2i", 0.0095, 0.0551, 0.8889], ["H", "2i", 0.0189, 0.7986, 0.3604], ["H", "2i", 0.0464, 0.4732, 0.6299], ["H", "2i", 0.0703, 0.3216, 0.4238], ["H", "2i", 0.1087, 0.7206, 0.1327], ["H", "2i", 0.1271, 0.9802, 0.4077], ["H", "2i", 0.1495, 0.4672, 0.9442], ["H", "2i", 0.1898, 0.6111, 0.5136], ["H", "2i", 0.24, 0.8747, 0.0233], ["H", "2i", 0.2936, 0.4889, 0.7432], ["H", "2i", 0.3133, 0.1998, 0.2543], ["H", "2i", 0.3508, 0.7054, 0.7873], ["H", "2i", 0.3614, 0.1618, 0.0952], ["H", "2i", 0.3784, 0.6814, 0.2385], ["H", "2i", 0.4316, 0.6331, 0.6311], ["H", "2i", 0.4496, 0.138, 0.4825], ["H", "2i", 0.4633, 0.8796, 0.288], ["H", "2i", 0.4786, 0.1724, 0.8706], ["O", "2i", 0.2026, 0.3779, -0.0016], ["O", "2i", 0.307, 0.1451, 0.5324], ["N", "2i", 0.0345, 0.3758, 0.0996], ["N", "2i", 0.304, 0.9668, 0.5862]], "relaxed_in": "r²SCAN+rVV10", "starting_structure": "a measured one from the Crystallography Open Database"}, "ground_state": {"method": "r²SCAN+rVV10", "program": "dft", "energy_above_hull_meV_per_atom": 214, "magnetic_order": "none"}, "notes_on_the_results": {"notes": ["Without the coupling, neither edge is a threefold level that lies clear of the other bands, so no split-off energy is given."]}, "run_times": {"this_property": ["r²SCAN single point, 2 runs (64 atoms): 9 s (24 k-points) and 20 s (90 k-points) on 16 vCPUs (AMD EPYC).", "r²SCAN single point with band energies, 2 runs (64 atoms, 24 k-points): 14 s (bands at 82 k-points) and 20 s (bands at 53 k-points) on 16 vCPUs (AMD EPYC).", "r²SCAN+SOC single point with band energies (64 atoms, 24 k-points, with a search for the band edges over many further k-points): 26 s on 16 vCPUs (Intel Xeon).", "Together these used 24 vCPU-minutes."]}}